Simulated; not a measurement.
{"property": "segregation of a dopant, solute or vacancy to a planar fault", "host": "Ag", "host_structure": "fcc", "fault": "coherent twin boundary on (1 1 1)", "guest": "Ti on a site of Ag", "series": ["Guests on sites of Ag at the coherent twin boundary on (1 1 1) in fcc Ag"], "definition": "A segregation energy is that of the cell with the guest at a site, less that with it at the reference, 7.1 Å from the fault's middle. A negative one means that the fault binds the guest.", "method": "r²SCAN, with plane waves and PAW, in a fixed periodic cell of 168 sites, in which the faults lie 17 Å apart and the guest 10.1 Å from its images. The learned potential PET-MAD, which knows no charge, relaxed 12 starts, with the guest or its neighbours pushed off each site. r²SCAN relaxed every atom, from each ideal site, keeping each start's symmetry. The plane waves faded out smoothly about a cutoff of 420 eV, with Gaussian smearing of 0.2 eV, and energies are taken to zero width. It was relaxed on 4×4×1 k-points, and its energy is on 6×6×2. The DFT code's search for lower electronic states ran on each final structure, on the coarser mesh, and included magnetic ones. PBEsol and RPBE repeated the main sites as single points on r²SCAN's structures, at 330 and 330 eV. The structures were scaled by 0.988 for PBEsol and 1.026 for RPBE, which brings the pure host to that functional's own volume. There is no spin–orbit coupling, and no vibration or temperature. Neighbours are listed out to 3.54 Å, or to 1.22 times the nearest one's distance if that is more.", "known_errors": "No segregation energy has been checked directly. The changes that they imply in an intrinsic fault's energy missed their check against four measured alloys of Cu and Ag, with 5 to 10% of solute: all fell, as measured, but the median error was 75% (8 mJ/m²), and the three of Cu fell too far. Wider or longer cells, or denser k-meshes, moved the energies of ten substitutional solutes in nonmagnetic elemental metals by 0.005 eV (5%) on average, and at most by 0.02. Larger cells weren't tried in compounds. A search with three times the starts and no symmetry changed one of 13 cases drawn at random, none of them an interstitial, by over 0.01 eV. That was Ni in TiN, by 0.06, which can leave its site in several directions. A metal's expansion is an estimate, corrected by the finer mesh's stress and a guessed stiffness, and can differ by 0.05 Å from its relaxed structure's.", "doubts": ["Some of these results are doubtful; see the notes after them."], "segregation_energy_on_the_site_nearest_the_fault's_middle_eV": {"r2SCAN": 0.054, "PBEsol": 0.042, "RPBE": 0.03}, "agreement": "The methods agree on the sign. They span 0.024, or 57% of their mean size.", "lowest_site_near_the_fault": {"height_ang": -2.37, "segregation_energy_eV": {"r2SCAN": 0.003, "PBEsol": 0.007, "RPBE": 0.003}}, "sites": [{"height_ang": 0.0, "segregation_energy_eV": {"r2SCAN": 0.054, "PBEsol": 0.042, "RPBE": 0.03}, "r2SCAN": {"without_the_guest": {"stacking": "hexagonal", "neighbours_ang": "12 Ag at 2.905", "bader_charge_e": 0.0}, "neighbours_ang": "4 Ag at 2.889, 6 Ag at 2.904, 2 Ag at 2.908", "move_off_the_site_ang": 0.01, "bader_charge_e": 1.31, "moment_muB": 1.33, "segregation_on_the_coarser_mesh_eV": 0.047}}, {"height_ang": -2.37, "segregation_energy_eV": {"r2SCAN": 0.003, "PBEsol": 0.007, "RPBE": 0.003}, "r2SCAN": {"without_the_guest": {"stacking": "cubic", "neighbours_ang": "12 Ag at 2.904", "bader_charge_e": 0.0}, "neighbours_ang": "6 Ag at 2.895, 6 Ag at 2.901", "move_off_the_site_ang": 0.0, "bader_charge_e": 1.31, "moment_muB": 1.38, "segregation_on_the_coarser_mesh_eV": 0.002}}, {"height_ang": -4.75, "segregation_energy_eV": {"r2SCAN": 0.002}, "r2SCAN": {"without_the_guest": {"stacking": "cubic", "neighbours_ang": "12 Ag at 2.903", "bader_charge_e": 0.0}, "neighbours_ang": "12 Ag at 2.897", "move_off_the_site_ang": 0.0, "bader_charge_e": 1.31, "moment_muB": 1.38, "segregation_on_the_coarser_mesh_eV": 0.002}}, {"height_ang": -7.12, "role": "the reference", "stands_at_eV": 0.0, "r2SCAN": {"without_the_guest": {"stacking": "cubic", "neighbours_ang": "12 Ag at 2.903", "bader_charge_e": 0.0}, "neighbours_ang": "12 Ag at 2.897", "move_off_the_site_ang": 0.0, "bader_charge_e": 1.31, "moment_muB": 1.38}}], "change_in_the_fault's_energy_for_each_percent_of_those_sites_mJ_per_m2": {"about": "It's an estimate for dilute guests spread at random, with no segregation. One part sums the energies on the 3 atomic planes of Ag nearest the fault, and is uncertain by about 0.3, from the reference alone. The other is from the clean fault's energies in the DFT code under biaxial strains of ±2%, as each per cent changes the lattice by +0.006%, taken as alike along all axes.", "r2SCAN": 1.3, "its_parts": {"from_the_sites": 1.3, "from_the_lattice": 0.0}}, "relaxation_volume_at_the_reference_from_the_cell's_pressure_r2SCAN_ang3": 0.3, "clean_fault_r2SCAN": {"energy_mJ_per_m2": 9.2, "expansion_along_the_normal_ang": 0.01, "volume_for_each_site_ang3": 17.31}, "perfect_crystal_r2SCAN": {"space_group": "Fm-3m (225)", "unstrained_cell_to_which_the_indices_refer": {"a_ang": 4.105, "b_ang": 4.105, "c_ang": 4.105, "alpha": 90.0, "beta": 90.0, "gamma": 90.0}, "bulk_modulus_at_fixed_shape_and_sites_GPa": 103}, "structures_r2SCAN": {"about": "The atoms are those nearest the guest, in Å from it, with z along the fault's normal.", "cell_ang": [[8.708, -5.028, 0.0], [0.0, 10.055, 0.0], [0.0, 0.0, 33.204]], "at_a_height_of_0.0_ang": ["Ti 0.000 0.000 0.000", "Ag 1.446 -2.499 0.000", "Ag -1.441 2.502 0.000", "Ag -1.439 -2.507 0.000", "Ag -2.891 0.008 0.000", "Ag 1.463 2.507 0.000", "Ag 2.903 0.014 0.000", "Ag 0.007 -1.668 -2.377", "Ag 0.007 -1.668 2.377", "Ag -1.441 0.840 -2.377", "Ag -1.441 0.840 2.377", "Ag 1.455 0.840 -2.374", "Ag 1.455 0.840 2.374", "Ag -2.887 -1.667 -2.371", "Ag -2.887 -1.667 2.371", "Ag 2.904 -1.666 -2.369", "Ag 2.904 -1.666 2.369", "Ag 0.009 3.348 -2.369", "Ag 0.009 3.348 2.369", "Ag -4.341 -2.506 0.000", "Ag -1.440 -4.191 -2.376", "Ag -1.440 -4.191 2.376", "Ag -4.349 0.848 -2.376", "Ag -4.349 0.848 2.376", "Ag 0.007 -5.029 0.000", "Ag -4.352 2.521 0.000", "Ag 1.458 -4.189 -2.375", "Ag 1.458 -4.189 2.375", "Ag -2.899 3.357 -2.375", "Ag -2.899 3.357 2.375"], "at_the_reference": ["Ti 0.000 0.000 0.000", "Ag 1.448 2.508 0.000", "Ag 2.896 0.000 0.000", "Ag -1.448 -2.508 0.000", "Ag 1.448 -2.508 0.000", "Ag -2.896 0.000 0.000", "Ag -1.448 2.508 0.000", "Ag 1.449 0.837 -2.366", "Ag -1.449 -0.837 2.366", "Ag 1.449 -0.837 2.366", "Ag 0.000 -1.674 -2.366", "Ag 0.000 1.674 2.366", "Ag -1.449 0.837 -2.366", "Ag 2.899 1.674 2.368", "Ag -2.899 -1.674 -2.368", "Ag 0.000 -3.348 2.368", "Ag 2.899 -1.674 -2.368", "Ag -2.899 1.674 2.368", "Ag 0.000 3.348 -2.368", "Ag 4.354 2.514 0.000", "Ag 0.000 -5.028 0.000", "Ag -4.354 2.514 0.000", "Ag 1.452 0.838 4.742", "Ag 0.000 -1.676 4.742", "Ag -1.452 0.838 4.742", "Ag -1.452 -0.838 -4.742", "Ag 1.452 -0.838 -4.742", "Ag 0.000 1.676 -4.742", "Ag 2.906 -3.353 2.371", "Ag 1.451 -4.193 -2.371"]}, "notes_on_the_results": {"doubts": ["In PBEsol the largest moments at the main sites are 0.57, 0.64 and 0.58 μB, unlike r²SCAN's, so its energies are of another magnetic state."]}, "run_times": ["r²SCAN relaxation of the perfect crystal, in the DFT code (1 atoms): 11 s on 8 vCPUs (AMD EPYC).", "r²SCAN relaxation of a fault, with single points of it and of the perfect crystal, in the DFT code (14 atoms): 282 s on 16 vCPUs (AMD EPYC).", "a search of a guest's sites and forms on the learned potential PET-MAD (168 atoms): 36 s on 16 vCPUs (Intel Xeon).", "r²SCAN runs of the wide cell without a guest, in the DFT code, 2 runs (168 atoms): 93 to 309 s each on 16 vCPUs (AMD EPYC, Intel Xeon 6975P-C).", "r²SCAN relaxation and single point of a guest at one site, in the DFT code (168 atoms): 391 s on one H100.", "r²SCAN relaxation and single point of a guest at one site, in the DFT code, 3 runs (168 atoms): 6,284 to 8,455 s each on 16 vCPUs (AMD EPYC 9755, Intel Xeon, Intel Xeon 6975P-C).", "PBEsol search for the perfect crystal's volume, in the DFT code (1 atoms): 5 s on 8 vCPUs (AMD EPYC).", "PBEsol single points on r²SCAN's structures, in the DFT code, 3 runs (168 atoms): 1,463 to 2,919 s each on 16 vCPUs (Intel Xeon).", "RPBE search for the perfect crystal's volume, in the DFT code (1 atoms): 6 s on 8 vCPUs (AMD EPYC).", "RPBE single points on r²SCAN's structures, in the DFT code, 3 runs (168 atoms): 1,080 to 2,241 s each on 16 vCPUs (AMD EPYC 9755, Intel Xeon)."]}